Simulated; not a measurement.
{"formula": "ZrMn3", "space_group": "P1", "property": "electric field gradients and quadrupole couplings", "method": {"name": "r²SCAN", "program": "dft", "known_error": "In our tests on 74 crystals, none a known magnet or with a U, 83 quadrupole couplings lay typically 10% from the measured ones, but small ones can be far off, and in four salts with nearly degenerate d orbitals Fe's Mössbauer splittings were mostly 1.6 to 3 times too large."}, "notes": ["The gradients are for atoms at rest. Vzz is the tensor's principal value of largest size. A coupling is the size of eQVzz/h, for the isotope's tabulated quadrupole moment Q (Stone, IAEA, INDC(NDS)-0833, 2021). A site's number counts its element's sites in the structure's order.", "The gradients are those of the magnetic state, whose order, uneven filling of the orbitals or slight distortion can give a site a gradient or an asymmetry that the structure's symmetry forbids. Where it makes a site's atoms differ, the largest is given. An NQR line leaves out the hyperfine field of that order, which would split it.", "The remaining notes are on the crystal's structure and ground state.", "A non-collinear magnetic order, of which none was calculated, may be lower.", "r²SCAN can give a metal moments that are too large, or that the real one lacks, and can choose the wrong order.", "r²SCAN's large moments on Mn made several metals' volumes over 5% too large in our tests."], "caution": "Some of these results are doubtful; see the notes after them.", "structure": {"cell": {"a": 5.15, "b": 5.162, "c": 8.348, "alpha": 88.87, "beta": 89.97, "gamma": 60.14}, "sites": [["Zr", "1a", 0, 0, 0], ["Zr", "1a", 0.0169, 0.9814, 0.3792], ["Zr", "1a", 0.6584, 0.6847, 0.8592], ["Mn", "1a", 0.0053, 0.4875, 0.1821], ["Mn", "1a", 0.1571, 0.1829, 0.6818], ["Mn", "1a", 0.1802, 0.654, 0.6893], ["Mn", "1a", 0.3455, 0.3236, 0.9424], ["Mn", "1a", 0.3473, 0.3276, 0.4302], ["Mn", "1a", 0.5078, 0.9812, 0.1889], ["Mn", "1a", 0.5202, 0.4992, 0.1843], ["Mn", "1a", 0.6842, 0.663, 0.492], ["Mn", "1a", 0.694, 0.155, 0.6812]], "relaxed_in": "r²SCAN", "starting_structure": "a calculated one from the Alexandria database"}, "values": {"sites": {"Zr1": {"Vzz_1e21_V_per_m2": -3.28, "asymmetry": 0.89, "isotope": "91Zr", "quadrupole_coupling_size_MHz": 13.9, "highest_NQR_line_MHz": 3.76}, "Zr2": {"Vzz_1e21_V_per_m2": -3.47, "asymmetry": 0.94, "isotope": "91Zr", "quadrupole_coupling_size_MHz": 14.8, "highest_NQR_line_MHz": 3.95}, "Zr3": {"Vzz_1e21_V_per_m2": -3.32, "asymmetry": 0.53, "isotope": "91Zr", "quadrupole_coupling_size_MHz": 14.1, "highest_NQR_line_MHz": 4.03}, "Mn1": {"Vzz_1e21_V_per_m2": 1.56, "asymmetry": 0.65, "Vzz_axis": "at 87° to its shortest bond (to Mn)", "isotope": "55Mn", "quadrupole_coupling_size_MHz": 12.4, "highest_NQR_line_MHz": 3.48}, "Mn2": {"Vzz_1e21_V_per_m2": 3.34, "asymmetry": 0.63, "Vzz_axis": "at 68° to its shortest bond (to Mn)", "isotope": "55Mn", "quadrupole_coupling_size_MHz": 26.7, "highest_NQR_line_MHz": 7.5}, "Mn3": {"Vzz_1e21_V_per_m2": 2.93, "asymmetry": 0.82, "Vzz_axis": "at 68° to its shortest bond (to Mn)", "isotope": "55Mn", "quadrupole_coupling_size_MHz": 23.4, "highest_NQR_line_MHz": 6.37}, "Mn4": {"Vzz_1e21_V_per_m2": -1.43, "asymmetry": 0.26, "Vzz_axis": "at 28° to its shortest bond (to Mn)", "isotope": "55Mn", "quadrupole_coupling_size_MHz": 11.4, "highest_NQR_line_MHz": 3.38}, "Mn5": {"Vzz_1e21_V_per_m2": -3.01, "asymmetry": 0.4, "Vzz_axis": "at 46° to its shortest bond (to Mn)", "isotope": "55Mn", "quadrupole_coupling_size_MHz": 24.0, "highest_NQR_line_MHz": 6.99}, "Mn6": {"Vzz_1e21_V_per_m2": -1.06, "asymmetry": 1.0, "isotope": "55Mn", "quadrupole_coupling_size_MHz": 8.45, "highest_NQR_line_MHz": 2.24}, "Mn7": {"Vzz_1e21_V_per_m2": 1.45, "asymmetry": 0.84, "Vzz_axis": "at 80° to its shortest bond (to Mn)", "isotope": "55Mn", "quadrupole_coupling_size_MHz": 11.6, "highest_NQR_line_MHz": 3.15}, "Mn8": {"Vzz_1e21_V_per_m2": -0.54, "asymmetry": 0.27, "Vzz_axis": "at 27° to its shortest bond (to Mn)", "isotope": "55Mn", "quadrupole_coupling_size_MHz": 4.32, "highest_NQR_line_MHz": 1.28}, "Mn9": {"Vzz_1e21_V_per_m2": -2.58, "asymmetry": 0.77, "Vzz_axis": "at 22° to its shortest bond (to Mn)", "isotope": "55Mn", "quadrupole_coupling_size_MHz": 20.6, "highest_NQR_line_MHz": 5.66}}}, "ground_state": {"method": "r²SCAN", "program": "dft", "energy_above_hull_meV_per_atom": 47, "magnetic_order": "antiferromagnetic"}, "notes_on_the_results": {"notes": ["By Löwdin's projections, Mn2's d orbitals hold 5.67 electrons, and dxy + dx²−y² − (dxz + dyz)/2 − dz² is +0.09, with z along the axis of Vzz; Mn3's d orbitals hold 5.67 electrons, and dxy + dx²−y² − (dxz + dyz)/2 − dz² is +0.08, with z along the axis of Vzz; Mn5's d orbitals hold 5.66 electrons, and dxy + dx²−y² − (dxz + dyz)/2 − dz² is −0.01, with z along the axis of Vzz. These counts move charge from anions to cations, so they compare only between sites with like neighbours, and to about 0.03 electron. A positive imbalance makes Vzz more positive, but uneven p orbitals, which aren't counted, often outweigh it.", "At Zr1, Zr2 and Zr3, a coarser mesh of k-points may change the gradient by up to a quarter, or by 0.04 × 10²¹ V/m² where it is small.", "Where the asymmetry is near 1, Vzz's sign and axis say little.", "The remaining notes are on the crystal's structure and ground state.", "The crystal's relaxation began in space group P3m1 with 12 atoms in the primitive cell, and didn't keep that symmetry."]}, "run_times": {"this_property": ["r²SCAN single point with electric field gradients (24 atoms, 560 k-points, spin-polarised): 8.7 min on 32 vCPUs (Intel Xeon).", "r²SCAN single point with electric field gradients (24 atoms, 240 k-points, spin-polarised): 6.6 min on 16 vCPUs (Intel Xeon).", "r²SCAN single point (24 atoms, 240 k-points, spin-polarised): 8.8 min on 16 vCPUs (Intel Xeon).", "Together these used 8.7 vCPU-hours."]}}